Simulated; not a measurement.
{"formula": "YAgOTe", "space_group": "P4/nmm", "property": "elastic stiffness", "method": {"name": "r²SCAN, from the stresses under strains of about 1% with the atoms relaxed, at 0 K", "program": "dft", "known_error": "In our tests of r²SCAN on semiconductors and insulators without moments, the bulk modulus was typically 6% from the measured one (167 crystals), and the shear modulus 4%, mostly too high (57)."}, "notes": ["The constants are the independent ones, in Voigt's notation, with x along a and y in the plane of a and b.", "The first three moduli are a polycrystal's, as Hill's means of Reuss's and Voigt's bounds, and they give the sound speeds and the Debye temperature. The hydrostatic bulk modulus is a single crystal's, in the limit of zero pressure. The minimum conductivity is Cahill's estimate of what vibrations alone would carry in the same solid fully disordered, at high temperature, and isn't the crystal's.", "An elastically stable crystal can still have unstable vibrations.", "The values leave out spin–orbit coupling.", "The remaining notes are on the crystal's structure and ground state.", "r²SCAN puts Cu's and Ag's filled d levels too high, so such a compound's gap is typically 0.6 to 1.1 eV too narrow, and can close.", "With spin–orbit coupling a gap in r²SCAN is usually too narrow, so it needn't be nearer the real one than the gap without."], "structure": {"origin_choice": 2, "cell": {"a": 4.04, "c": 10.012}, "sites": [["Ag", "2a", 0.75, 0.25, 0], ["Y", "2c", 0.25, 0.25, 0.3954], ["O", "2b", 0.75, 0.25, 0.5], ["Te", "2c", 0.25, 0.25, 0.7903]], "relaxed_in": "r²SCAN", "starting_structure": "a calculated one from the Alexandria database"}, "values": {"bulk_modulus_GPa": 77.1, "shear_modulus_GPa": 37.5, "young_modulus_GPa": 96.7, "poisson_ratio": 0.29, "elastically_stable": true, "elastic_constants_GPa": {"C11": 150, "C12": 53.3, "C13": 46.8, "C33": 109, "C44": 28.1, "C66": 50.2}, "density_g_per_cm3": 6.92, "hydrostatic_bulk_modulus_GPa": 76.0, "bulk_modulus_bounds_GPa": [76.0, 78.1], "shear_modulus_bounds_GPa": [36.2, 38.8], "universal_anisotropy_index": 0.39, "bulk_over_shear_modulus": 2.06, "young_moduli_along_x_y_z_GPa": [121, 121, 87.8], "linear_compressibilities_along_x_y_z_per_TPa": [3.5, 3.5, 6.15], "longitudinal_sound_speed_km_per_s": 4.29, "transverse_sound_speed_km_per_s": 2.33, "mean_sound_speed_km_per_s": 2.6, "debye_temperature_K": 283, "minimum_lattice_thermal_conductivity_W_per_m_K": 0.67}, "ground_state": {"method": "r²SCAN", "program": "dft", "energy_above_hull_meV_per_atom": 36, "magnetic_order": "none"}, "run_times": {"this_property": ["r²SCAN relaxation in a fixed cell for the elastic constants, 5 runs (8 atoms, 100 k-points): from 6 s (1 step) to 16 s (4 steps) on 4 vCPUs (AMD EPYC), summing to 61 s."]}}